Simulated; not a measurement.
{"property": "hyperfine couplings of a paramagnetic defect, as ESR and ENDOR would see them", "host": "wurtzite AlN", "formula": "AlN", "defect": "Ga on a site of Al next to Zn on a site of Al", "symbol": "Ga_Al–Zn_Al", "charge": 0, "spin_S": "1/2", "method": "Every coupling is calculated by DFT, and not measured, in the plane-wave PAW program VASP 6.6.1 (a patched build), with the tensors as in Szász, Hornos, Marsman and Gali (Phys. Rev. B 88, 075202). Each is under its method's name: the screened hybrid HSE06; DD-PBE0, an unscreened hybrid with a share of 1/ε∞ = 0.236 of exact exchange (with ε∞ from r²SCAN in our DFT code); the meta-GGA r²SCAN; or the GGA PBEsol. With less exact exchange a trapped carrier tends to spread further. The cell has 160 sites, on r²SCAN's lattice from our DFT code, with the Γ point alone, a cutoff of 405 eV and the PAW files Al_GW, Ga_d_GW, N and Zn_GW. The starting structure and the spin came from an earlier search over sites, shapes and spins, in r²SCAN and HSE06 in our DFT code. HSE06 relaxed it at that spin, aiming at forces under 0.05 eV/Å. Each method was then made self-consistent at that one structure and spin, from HSE06's orbitals. To show the one k-point's error, which is probably smaller in the hybrids, PBEsol was also run on a 2×2×2 Monkhorst–Pack mesh. The contact term includes VASP's perturbative term for the core's polarisation at N, which VASP finds with a GGA's potential in every method. It leaves out the frozen core's polarisation at Al, Ga and Zn. The calculation is scalar-relativistic, with no spin–orbit coupling, and so has no g shift and no orbital term. It has no vibrations either. Nuclear spins, moments and abundances are from EasySpin's table, after Stone (IAEA INDC(NDS)-0658 and 0650). For Zn the quadrupole moment is from Stone's later table (INDC(NDS)-0833).", "lab_check": "For nuclei other than transition-metal guests' own, the method passed its check against 73 measured couplings of 45 centres: HSE06's median error in a coupling's size was 7%, with 65 within 30%. DD-PBE0's was 7%, r²SCAN's 10% and PBEsol's 19%. HSE06's median error in 16 measured quadrupole couplings' sizes was 8%, and 58 of 71 centres had the point group of their source's model. Signs weren't checked, and many of the measured values were read from abstracts or from others' tables. Another 8 measured centres have no finished calculation.", "known_error": "In tests in HSE06 on a few centres, the largest coupling of the atom with the most spin changed by up to 7% in a cell twice as large (5 centres, in SiC, AlN, Si₃N₄ and HfO₂), by up to 3% with a higher cutoff and finer grids (9 centres), and by under 1% when relaxed further (10). In the first two of those tests, weaker couplings changed by up to 11% and 6%. All of those were at the Γ point. For five more centres in smaller cells of InGaZnO₄, In₂O₃ and ZnO, three of them at a mean-value point, the higher cutoff and finer grids changed none by over 4%. In narrower gaps the spin reaches further, and the errors are larger: for Se⁺ in Si, in PBEsol, 512 sites on a mesh changed the nearest Si's coupling by about 20%, and a weaker one by over a factor of two. Each PAW file was tested on a few small radicals or free ions, against all-electron X2C in PySCF in the same functional, with the coupling's operator by our own code. Each isotope below has VASP's error in a for the worst test with s-like spin, and for the worst with pure p or d spin, whose a comes from polarisation alone, where there was such a test. Those errors are percentages of the all-electron HSE06 value, and a positive one lies on the side away from zero. With p or d spin, much of r²SCAN's and PBEsol's difference from HSE06 in a is this error in the core's treatment, so b and the atoms' spins compare the functionals more fairly. The field gradients weren't tested in that way. Quadrupole couplings of B, Zn, Ga, Ge and In may be somewhat off. Searching 61 defects again, with three times the random moves, found a lower state at 7 of their 183 stable charges (4%).", "definitions": "Couplings are for H = S·A·I, with the state's whole spin S, and include the sign of the isotope's magnetic moment. The isotropic part a is the contact term. The axial part b is half of the dipolar principal value of largest size, so an axial tensor has a + 2b along its axis and a − b across it. At g = 2, 28.0 MHz splits a line by 1 mT. Vzz is the electric field gradient's principal value of largest size, and η is |Vxx − Vyy|/|Vzz|. In the methods other than HSE06, b and Vzz are from the principal values whose axes lie nearest to HSE06's. An atom's spin is the net spin, in electrons, of all the space that is nearer to it than to any other atom, so a vacancy's is shared among its neighbours. The parts by angular momentum are those within its PAW sphere, which misses much of a diffuse orbital and can take in some of a neighbour's. Places are in Å from the defect's middle. They and the axes are in the Cartesian frame of the primitive cell below. A small v is a vacancy.", "notes": ["The a of Zn is rough here, as it leaves out the core's polarisation. VASP's term for that is 19% of it in PBEsol.", "The quadrupole coupling of Al may be somewhat too small, through its PAW file."], "structure_in_HSE06": {"in_words": "One Ga lies on a 4-fold site of Al, with 4 N at 1.94 to 1.95 Å. One Zn lies on a 4-fold site of Al, with 4 N at 1.96 to 2.21 Å. Those two atoms are 2.97 Å apart.", "atoms_as_element_x_y_z_spin": ["Ga -0.79 0.46 -1.18 0.00", "Zn 0.79 -0.46 1.18 0.05", "N -2.37 -0.47 -1.80 0.01", "N -0.78 2.29 -1.80 0.01", "N -0.87 0.51 0.77 0.07", "N 0.82 -0.47 -1.78 0.00", "N 2.43 0.51 0.69 0.05", "N 0.78 -2.36 0.69 0.05", "N 0.77 -0.44 3.38 0.61"]}, "spin_on_all_atoms_by_element": {"HSE06": {"Al": 0.0, "Ga": 0.0, "N": 0.95, "Zn": 0.05}, "DD-PBE0": {"Al": 0.0, "Ga": 0.0, "N": 0.95, "Zn": 0.05}, "r²SCAN": {"Al": 0.0, "Ga": 0.0, "N": 0.94, "Zn": 0.06}, "PBEsol": {"Al": 0.02, "Ga": 0.01, "N": 0.92, "Zn": 0.06}, "PBEsol on the mesh": {"Al": 0.02, "Ga": 0.01, "N": 0.91, "Zn": 0.06}}, "isotopes": {"⁶⁷Zn": {"I": "5/2", "γ/2π_MHz/T": 2.669, "Q_barn": 0.122, "natural_abundance_percent": 4.1, "tests_on_radicals": {"with s-like spin": {"all_electron_a_in_HSE06_MHz": 577, "VASP's_error_percent": {"HSE06": -2, "r²SCAN": -1, "PBEsol": 0}}, "VASP's_error_in_b_in_HSE06_percent": 3}}, "⁶⁹Ga": {"I": "3/2", "γ/2π_MHz/T": 10.248, "Q_barn": 0.171, "natural_abundance_percent": 60.108, "tests_on_radicals": {"with s-like spin": {"all_electron_a_in_HSE06_MHz": 1783, "VASP's_error_percent": {"HSE06": -1, "r²SCAN": -3, "PBEsol": 0}}, "with pure p spin": {"all_electron_a_in_HSE06_MHz": -310, "VASP's_error_percent": {"HSE06": 22, "r²SCAN": 31, "PBEsol": 5}}, "VASP's_error_in_b_in_HSE06_percent": -2}}, "¹⁴N": {"I": "1", "γ/2π_MHz/T": 3.078, "Q_barn": 0.02044, "natural_abundance_percent": 99.632, "tests_on_radicals": {"with s-like spin": {"all_electron_a_in_HSE06_MHz": 127, "VASP's_error_percent": {"HSE06": 2, "r²SCAN": 13, "PBEsol": 5}}, "with pure p spin": {"all_electron_a_in_HSE06_MHz": 26.2, "VASP's_error_percent": {"HSE06": 6, "r²SCAN": 67, "PBEsol": 22}}, "VASP's_error_in_b_in_HSE06_percent": 3}}, "²⁷Al": {"I": "5/2", "γ/2π_MHz/T": 11.103, "Q_barn": 0.1466, "natural_abundance_percent": 100.0, "tests_on_radicals": {"with s-like spin": {"all_electron_a_in_HSE06_MHz": 640, "VASP's_error_percent": {"HSE06": -1, "r²SCAN": -5, "PBEsol": 0}}, "with pure p spin": {"all_electron_a_in_HSE06_MHz": -118, "VASP's_error_percent": {"HSE06": 4, "r²SCAN": 11, "PBEsol": -4}}, "VASP's_error_in_b_in_HSE06_percent": 0}}}, "about_the_shells": "No symmetry was imposed on the runs. The approximate point group has those of the crystal's operations that keep the nearby atoms within 0.07 Å (0.2 Å in a flexible network, if its bonds match), and the main spins and their couplings within 15%, in HSE06 or on a mesh if one was run. Spins and tensors are averaged over it, since the supercell and its k-point often have less symmetry than the defect. Where they split like nuclei by more than that, the group found is too low. A shell is the nuclei of one element that lie about as far from the defect's middle and whose principal values match within about 5% of the largest, by symmetry or by chance. Its values are their mean, and its place, neighbours and axis are those of one of them. Only the defect's own atoms, those with the most spin and the most strongly coupled are given, and none that lies nearly as close to the defect's image in the next cell. The values are for one frozen structure, whose spin can be gathered on fewer atoms than ESR finds. A real centre that hops or tunnels between like distortions shows their average, and one on another of the host's sites may differ.", "approximate_point_group": "Cs", "shells": [{"nucleus": "⁶⁷Zn", "count": 1, "role": "the defect's own", "place_Å": "0.79 -0.46 1.18", "from_the_nearest_atom_with_the_most_spin_Å": 2.21, "neighbours": "4 N at 1.96 to 2.21 Å", "spin_on_each_atom": {"HSE06": 0.048, "DD-PBE0": 0.049, "r²SCAN": 0.056, "PBEsol": 0.06, "PBEsol on the mesh": 0.064}, "spin_in_its_sphere_in_HSE06": {"s": -0.011, "p": 0.016, "d": 0.046}, "isotropic_a_MHz": {"HSE06": -50.9, "DD-PBE0": -50.4, "r²SCAN": -41.2, "PBEsol": -15.0, "PBEsol on the mesh": -15.3}, "axial_b_MHz": {"HSE06": 8.97, "DD-PBE0": 9.05, "r²SCAN": 9.21, "PBEsol": 8.27, "PBEsol on the mesh": 8.69}, "principal_values_in_HSE06_MHz": [-60.9, -58.7, -32.9], "axis_of_b_in_HSE06": "0.04 -0.02 1.00", "quadrupole_coupling_eQVzz/h_MHz": {"HSE06": 44.0, "DD-PBE0": 44.1, "r²SCAN": 42.7, "PBEsol": 38.6, "PBEsol on the mesh": 39.6}, "η_in_HSE06": 0.02}, {"nucleus": "⁶⁹Ga", "count": 1, "role": "the defect's own", "place_Å": "-0.79 0.46 -1.18", "from_the_nearest_atom_with_the_most_spin_Å": 4.9, "neighbours": "4 N at 1.94 to 1.95 Å", "spin_on_each_atom": {"HSE06": 0.003, "DD-PBE0": 0.003, "r²SCAN": 0.004, "PBEsol": 0.005, "PBEsol on the mesh": 0.006}, "spin_in_its_sphere_in_HSE06": {"p": 0.003, "d": 0.002}, "isotropic_a_MHz": {"HSE06": -11.4, "DD-PBE0": -11.2, "r²SCAN": -15.8, "PBEsol": -10.6, "PBEsol on the mesh": -7.97}, "axial_b_MHz": {"HSE06": 3.09, "DD-PBE0": 3.14, "r²SCAN": 3.68, "PBEsol": 4.14, "PBEsol on the mesh": 4.26}, "principal_values_in_HSE06_MHz": [-14.6, -14.4, -5.26], "axis_of_b_in_HSE06": "-0.02 0.01 1.00", "quadrupole_coupling_eQVzz/h_MHz": {"HSE06": 3.96, "DD-PBE0": 4.0, "r²SCAN": 4.36, "PBEsol": 4.33, "PBEsol on the mesh": 4.45}, "η_in_HSE06": 0.19}, {"nucleus": "¹⁴N", "count": 1, "role": "the one with the most spin in HSE06", "place_Å": "0.77 -0.44 3.38", "neighbours": "3 Al at 1.90 Å and 1 Zn at 2.21 Å", "spin_on_each_atom": {"HSE06": 0.607, "DD-PBE0": 0.603, "r²SCAN": 0.521, "PBEsol": 0.404, "PBEsol on the mesh": 0.426}, "spin_in_its_sphere_in_HSE06": {"s": 0.014, "p": 0.404}, "isotropic_a_MHz": {"HSE06": 18.1, "DD-PBE0": 17.4, "r²SCAN": 32.4, "PBEsol": 11.0, "PBEsol on the mesh": 11.7}, "core's_part_of_a_in_HSE06_MHz": -29.1, "axial_b_MHz": {"HSE06": 29.2, "DD-PBE0": 29.0, "r²SCAN": 25.7, "PBEsol": 19.2, "PBEsol on the mesh": 20.2}, "principal_values_in_HSE06_MHz": [76.4, -11.0, -11.0], "axis_of_b_in_HSE06": "0.03 -0.01 1.00", "quadrupole_coupling_eQVzz/h_MHz": {"HSE06": 5.27, "DD-PBE0": 5.26, "r²SCAN": 4.6, "PBEsol": 3.66, "PBEsol on the mesh": 3.84}, "η_in_HSE06": 0.01}, {"nucleus": "²⁷Al", "count": 2, "place_Å": "0.77 -2.30 3.79", "from_the_nearest_atom_with_the_most_spin_Å": 1.9, "neighbours": "4 N at 1.87 to 1.90 Å", "spin_on_each_atom": {"HSE06": -0.002, "DD-PBE0": -0.002, "r²SCAN": -0.003, "PBEsol": 0.001, "PBEsol on the mesh": 0.001}, "spin_in_its_sphere_in_HSE06": {"s": -0.003, "p": -0.004, "d": 0.003}, "isotropic_a_MHz": {"HSE06": -23.6, "DD-PBE0": -23.3, "r²SCAN": -21.1, "PBEsol": -15.4, "PBEsol on the mesh": -16.0}, "axial_b_MHz": {"HSE06": 1.06, "DD-PBE0": 1.06, "r²SCAN": 0.75, "PBEsol": 0.66, "PBEsol on the mesh": 0.71}, "principal_values_in_HSE06_MHz": [-24.9, -24.3, -21.4], "axis_of_b_in_HSE06": "0.00 0.99 -0.14", "quadrupole_coupling_eQVzz/h_MHz": {"HSE06": 4.85, "DD-PBE0": 4.84, "r²SCAN": 4.45, "PBEsol": 4.27, "PBEsol on the mesh": 4.32}, "η_in_HSE06": 0.47}, {"nucleus": "²⁷Al", "count": 1, "place_Å": "-0.83 0.48 3.79", "from_the_nearest_atom_with_the_most_spin_Å": 1.9, "neighbours": "4 N at 1.87 to 1.90 Å", "spin_on_each_atom": {"HSE06": -0.004, "DD-PBE0": -0.003, "r²SCAN": -0.004, "PBEsol": -0.001, "PBEsol on the mesh": -0.001}, "spin_in_its_sphere_in_HSE06": {"s": -0.003, "p": -0.004, "d": 0.003}, "isotropic_a_MHz": {"HSE06": -23.1, "DD-PBE0": -22.9, "r²SCAN": -20.7, "PBEsol": -15.1, "PBEsol on the mesh": -15.7}, "axial_b_MHz": {"HSE06": 0.86, "DD-PBE0": 0.86, "r²SCAN": 0.57, "PBEsol": 0.49, "PBEsol on the mesh": 0.54}, "principal_values_in_HSE06_MHz": [-24.3, -23.7, -21.4], "axis_of_b_in_HSE06": "0.86 -0.49 -0.14", "quadrupole_coupling_eQVzz/h_MHz": {"HSE06": 4.65, "DD-PBE0": 4.65, "r²SCAN": 4.32, "PBEsol": 4.17, "PBEsol on the mesh": 4.16}, "η_in_HSE06": 0.46}, {"nucleus": "¹⁴N", "count": 1, "place_Å": "-0.87 0.51 0.77", "from_the_nearest_atom_with_the_most_spin_Å": 3.23, "neighbours": "2 Al at 1.85 Å, 1 Ga at 1.95 Å and 1 Zn at 1.96 Å", "spin_on_each_atom": {"HSE06": 0.075, "DD-PBE0": 0.075, "r²SCAN": 0.084, "PBEsol": 0.085, "PBEsol on the mesh": 0.087}, "spin_in_its_sphere_in_HSE06": {"s": 0.002, "p": 0.053}, "isotropic_a_MHz": {"HSE06": 3.68, "DD-PBE0": 3.57, "r²SCAN": 5.49, "PBEsol": 2.7, "PBEsol on the mesh": 2.65}, "core's_part_of_a_in_HSE06_MHz": -3.9, "axial_b_MHz": {"HSE06": 3.99, "DD-PBE0": 4.02, "r²SCAN": 4.42, "PBEsol": 4.26, "PBEsol on the mesh": 4.33}, "principal_values_in_HSE06_MHz": [11.7, -0.35, -0.27], "axis_of_b_in_HSE06": "0.56 -0.32 0.76", "quadrupole_coupling_eQVzz/h_MHz": {"HSE06": 1.51, "DD-PBE0": 1.52, "r²SCAN": 1.59, "PBEsol": 1.59, "PBEsol on the mesh": 1.58}, "η_in_HSE06": 0.69}, {"nucleus": "¹⁴N", "count": 2, "place_Å": "2.33 0.45 5.68", "from_the_nearest_atom_with_the_most_spin_Å": 2.92, "neighbours": "4 Al at 1.89 to 1.90 Å", "spin_on_each_atom": {"HSE06": 0.043, "DD-PBE0": 0.043, "r²SCAN": 0.046, "PBEsol": 0.046, "PBEsol on the mesh": 0.048}, "spin_in_its_sphere_in_HSE06": {"s": 0.002, "p": 0.033}, "isotropic_a_MHz": {"HSE06": 2.54, "DD-PBE0": 2.49, "r²SCAN": 3.4, "PBEsol": 1.56, "PBEsol on the mesh": 1.65}, "core's_part_of_a_in_HSE06_MHz": -2.37, "axial_b_MHz": {"HSE06": 2.48, "DD-PBE0": 2.48, "r²SCAN": 2.57, "PBEsol": 2.45, "PBEsol on the mesh": 2.49}, "principal_values_in_HSE06_MHz": [7.51, 0.07, 0.04], "axis_of_b_in_HSE06": "0.48 0.27 0.83", "quadrupole_coupling_eQVzz/h_MHz": {"HSE06": 0.27, "DD-PBE0": 0.27, "r²SCAN": 0.26, "PBEsol": 0.26, "PBEsol on the mesh": 0.25}, "η_in_HSE06": 0.25}, {"nucleus": "²⁷Al", "count": 1, "place_Å": "0.77 -0.45 6.27", "from_the_nearest_atom_with_the_most_spin_Å": 2.89, "neighbours": "4 N at 1.89 to 1.90 Å", "spin_on_each_atom": {"HSE06": -0.003, "DD-PBE0": -0.003, "r²SCAN": -0.003, "PBEsol": -0.001, "PBEsol on the mesh": -0.001}, "spin_in_its_sphere_in_HSE06": {"s": 0.001, "p": -0.001, "d": -0.001}, "isotropic_a_MHz": {"HSE06": 6.34, "DD-PBE0": 6.41, "r²SCAN": 5.2, "PBEsol": 4.14, "PBEsol on the mesh": 5.09}, "axial_b_MHz": {"HSE06": 0.39, "DD-PBE0": 0.39, "r²SCAN": 0.36, "PBEsol": 0.35, "PBEsol on the mesh": 0.38}, "principal_values_in_HSE06_MHz": [7.12, 5.96, 5.95], "axis_of_b_in_HSE06": "-0.01 0.00 1.00", "quadrupole_coupling_eQVzz/h_MHz": {"HSE06": 1.42, "DD-PBE0": 1.42, "r²SCAN": 1.53, "PBEsol": 1.62, "PBEsol on the mesh": 1.57}, "η_in_HSE06": 0.18}], "agreement_between_methods": {"about": "Each is against HSE06. The overlap is 1 − Σ|s − s′|/Σ(|s| + |s′|) over all atoms, and is 1 where their spins are the same. The counts and the mean are over the shells above that have a principal value of 5 MHz or more in HSE06, and the mean is of the changes' sizes, in the principal value whose axis lies nearest to that of HSE06's largest. DD-PBE0 has nearly HSE06's share of exact exchange in this host, so their agreement is little test.", "DD-PBE0": {"overlap_of_the_atoms'_spins": 1.0, "shells_with_the_same_sign_of_a": "8 of 8", "same_strongest_shell": true, "mean_change_in_the_largest_principal_value_percent": 1}, "r²SCAN": {"overlap_of_the_atoms'_spins": 0.92, "shells_with_the_same_sign_of_a": "8 of 8", "same_strongest_shell": true, "mean_change_in_the_largest_principal_value_percent": 17}, "PBEsol": {"overlap_of_the_atoms'_spins": 0.8, "shells_with_the_same_sign_of_a": "8 of 8", "same_strongest_shell": true, "mean_change_in_the_largest_principal_value_percent": 27}}, "host_crystal": {"space_group": "P6_3mc", "primitive_cell_Å": ["3.1071 0.0000 0.0000", "-1.5536 2.6908 0.0000", "0.0000 0.0000 4.9789"], "supercell_matrix": [[-4, 0, 0], [1, -2, 2], [2, 5, 0]], "nearest_image_Å": 12.4}, "run_times": ["a rough start in PBEsol or PBEsol+U, an HSE06 relaxation, and the couplings in HSE06 and then in the three other methods, and in PBEsol on a mesh, in VASP (160 atoms): 4,513 s on 16 vCPUs (AMD EPYC)."]}